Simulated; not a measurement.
{"formula": "AgBiGeTe3", "space_group": "P2_1/m", "property": "plasma frequency and Fermi velocity", "method": {"name": "r²SCAN+rVV10", "program": "The DFT code and BoltzTraP2 26.3.1", "known_error": "In our tests on 28 metals, its plasma frequencies missed the measured ones by 13% in the median and were mostly too high, most of all in the magnets Fe and FeSn, at 1.7 and 2.6 times the measured."}, "notes": ["BoltzTraP2 interpolated the bands from 1264 irreducible k-points. The sums over the Fermi surface are at 300 K, without spin–orbit coupling. The plasma frequency is Drude's, unscreened. All electrons are taken to have one mean free path λ, which isn't calculated. Correlations that make electrons heavier are left out.", "The remaining notes are on the crystal's structure and ground state.", "r²SCAN+rVV10 puts Cu's and Ag's filled d levels too high, so such a compound's gap is typically 0.6 to 1.1 eV too narrow, and can close."], "caution": "Some of these results are doubtful; see the notes after them.", "values": {"plasma_frequency_eV": 0.44, "rms_fermi_velocity_1e5_m_per_s": 2.33, "resistivity_times_mean_free_path_1e-16_ohm_m2": 654, "lowest_plasma_frequency_eV": 0.32, "highest_plasma_frequency_eV": 0.5, "resistivity_times_mean_free_path_along_best_axis_1e-16_ohm_m2": 534, "resistivity_times_mean_free_path_along_worst_axis_1e-16_ohm_m2": null}, "structure": {"cell": {"a": 8.712, "b": 4.192, "c": 9.696, "beta": 103.05}, "sites": [["Ag", "2e", 0.0725, 0.25, 0.087], ["Bi", "2e", 0.2142, 0.25, 0.7591], ["Ge", "2e", 0.6834, 0.25, 0.6228], ["Te", "2e", 0.1022, 0.25, 0.3791], ["Te", "2e", 0.5657, 0.25, 0.3314], ["Te", "2e", 0.7305, 0.25, 0.9908]], "relaxed_in": "r²SCAN+rVV10", "starting_structure": "a calculated one from the Alexandria database"}, "ground_state": {"method": "r²SCAN+rVV10", "program": "dft", "energy_above_hull_meV_per_atom": 91, "magnetic_order": "none"}, "notes_on_the_results": {"notes": ["The plasma frequency is 0.50 eV along [10−1], 0.48 along b and 0.32 at 7° from [101], with a root mean square of 0.44. On their own k-mesh, these sums have 0.040 states per eV and atom at the Fermi level.", "The resistivity times λ is 534 × 10⁻¹⁶ Ω m² along b, 543 along [10−1] and 1100 at 6° from [101], with a harmonic mean of 654. A product of over 999 isn't given as a value, since it is only rough, and the k-mesh's noise can make it far too low.", "In this method it has few carriers, whose number rests on a slight overlap of the bands, so these figures are only rough.", "The remaining notes are on the crystal's structure and ground state.", "Another structure of this formula, one from the Materials Project in space group Imm2, lies 28 meV per atom below the crystal.", "Spin–orbit coupling takes the ground state's density of states at the Fermi level from 0.05 to 0.26 per eV per atom."]}, "run_times": {"this_property": ["r²SCAN+rVV10 single point with band energies, 7 runs (12 atoms, 72 k-points): from 12 s (bands at 64 k-points) to 63 s (bands at 1,264 k-points) on 16 vCPUs (AMD EPYC), summing to 3.5 min.", "BoltzTraP2, band interpolation and Boltzmann transport, 4 runs (12 atoms, 4 bands): from 2 s (64 irreducible k-points) to 6 s (1,264 irreducible k-points) on 4 vCPUs (Intel Xeon), summing to 12 s.", "Together these used 56 vCPU-minutes."]}}